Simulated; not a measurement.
{"film": "Ni2Si", "face": "δ-Ni₂Si(100)", "precursor": "Ni(iPr-dad)2", "co_reactants": ["SiH3Cl"], "abbreviations": {"iPr-dad": "1,4-diisopropyl-1,4-diazabutadiene, C8H16N2"}, "about": "A calculated cycle of thermal atomic layer deposition (ALD), in growth on one face of the film itself, so it says nothing of nucleation on another material. Its values are calculated, and use a measurement only where they say so. The precursor and the process may never have been tried, and volatility wasn't calculated. * marks an adsorbed species, (g) a gas and (s) a solid. Formulas show which atoms are joined, and no multiple bonds.", "caveat": "In rev-vdW-DF2's tests of this slab with Cl, CO and an adatom, a finer k-mesh than the energies' moved an energy of adsorption by up to 0.007 eV (0.5%), a wider cell (where the site was the same) by 0.009 eV (0.7%), and more held layers by 0.07 eV (5.0%), where the percentages are of those energies' mean size. The film is taken to be this form of the crystal, though it may grow in another, or be amorphous.", "series": ["Thermal ALD on δ-Ni₂Si(100) with SiH3Cl, in which the metal's precursor changes", "Thermal ALD on δ-Ni₂Si(100) from Ni(iPr-dad)2, in which the co-reactant changes", "Thermal ALD from Ni(iPr-dad)2 and SiH3Cl, in which the film or its face changes"], "conditions": "Ni(iPr-dad)2 at 10 Pa for 2 s, then SiH3Cl at 100 Pa for 10 s, each followed by 5 s in vacuum.", "method": {"slab": "The slab was cut from the crystal at rev-vdW-DF2's lattice (a = 5.016, b = 3.715, c = 7.040 Å), and is 6.9 Å thick, with its lowest 44% of atoms held and Ni outermost. In rev-vdW-DF2 it had the lowest surface energy, by only 1 to 3%, of 57 endings of 9 low-index faces that aren't polar, each in its smallest cell, at chemical potentials midway between those of the film's equilibria with its two neighbouring solids.", "dft": "Plane-wave PAW DFT in our DFT code. Each adsorbed fragment and each step was calculated alone on a slab about 11 to 14 Å wide. Learned potentials proposed poses and paths, and rev-vdW-DF2 gave the structures and the adsorbates' harmonic vibrations. r²SCAN+rVV10, optB88-vdW and RPBE are single points on those. optB88-vdW is close kin to rev-vdW-DF2, so their agreement shows little. RPBE has no dispersion, and can leave a molecule unbound on those structures, which acts as a false barrier to its landing, so its kinetics means little for bulky precursors.", "network": "The steps were listed by rule: the loss of each ligand, the scissions of small fragments, chosen transfers of H and of ligands, and the ways to volatile products. A step outside that list may be faster. A metal complex or silane that any of our cycles doses is taken only in the pose in which it lands, even where a step makes it on the face. Some have a form that is lower by 0.2 to about 2 eV, so such a step can be far too slow. A larger ligand breaks down only by the one or two routes that a rough search with the learned potential PET-MAD found easiest, and takes H in one order. That choice matters: for one Ru precursor, adding other cycles' carbon fragments cut the growth 7 to 600 times, and the precursor's own deposition thousands of times.", "rates": "Harmonic transition-state theory, on the adsorbates' own modes less a saddle's lowest, with those under 50 cm⁻¹ raised to that, and ideal gases with their full entropy. There's no tunnelling, and equivalent paths count once. Diffusion and a molecule's landing in its adsorbed state are assumed to have no barrier. An atom joins or leaves a solid, with no barrier, as a bare adatom. On a flat face a lone one usually lies well above the solid, so the last ligand may leave more easily at a real step or island. A metal atom can also do so with one of the face's O, as at a kink, and in a further run with one halogen. Either can give etching, which may or may not be real. Where DFT's layers of a compound film's own elements, or of Al or Zn, gather into islands, atoms also pass straight between those and the solids, which can speed etching as well as growth, though a step's values are a lone adatom's. Other atoms first have to leave theirs.", "simulation": "Our own mean-field rate equations, with 15 sites a nm² and nothing fitted to measurements, ran from the clean face for up to 100 cycles. Residues can go on building up for thousands, so even a growth that isn't marked as still changing may later fall, or stop. By-products never return, one with a metal, Si or B but no C or H leaves no faster than its vapour pressure in that functional allows (where it isn't also a reactant, and the calculated solids and 100 Pa of O2 can make it up; RPBE's is often many powers of ten above the others', and can give false etching), and the face keeps its structure. In a cycle, residues stay on top and block the face, and a solid that their chemical potentials favour is only noted. The precursor was also run by itself, on the steps that all its cycles on this face share, and once more with its metal's carbides, nitrides, oxides and phosphides free to grow and one atomic layer of the film within reach. Any carbon of its own can also become graphite, with no barrier, in a third such run, and in no other. In those three its own O, and its N except on a nitride, are crowded as its other fragments are. No other solid has a surface of its own, so the model can miss the growth of an oxide that ends a real window. The cycles ended sooner only where they repeated exactly, or were very slow to integrate. Any others are marked as still changing if their deposit varied by over 5% plus 0.005 atoms a nm² in the last 30, unless they swing. A swing's mean can depend on the time steps. The metal and each calculated compound of the film's two elements can grow, with no barrier to nucleation or to mixing, though a bare metal atom reaches a compound only through its pure solid, and one atomic layer of the earlier film can react in each cycle, or in the whole of a reactant's run by itself. Many windows rest on that depth. Si or B that nothing takes up stays adsorbed, so its dose limits itself by assumption. Bare foreign adatoms that are under 1e-20 a site name no solid, unless the face also holds islands of them, or bare carbon chains.", "crowding": "A fragment's binding weakens as in DFT's layers of it, or of one with the same two or more atoms other than H, and steeply beyond the densest, which a small cell can make too sharp for a large ligand. Any other, and NH3, is raised by the layer's spreading pressure times its van der Waals footprint, and if it's volatile by at most its binding. Any attraction in DFT's layers is left out, unless single atoms gather into islands. A gas with a calculated vapour pressure counts as volatile above 1e-4 Pa, a sharp switch that can itself start or stop the growth. Only this cycle's own layers lend their curves, so another cycle on this face may crowd the same fragment differently. A molecule that may lie on top of the layer takes almost no room, so one that evaporates slowly can pile up past a layer. A metal complex's saddle is raised as its reactants are, and any other by the mean of its two sides. There are no hydrogen bonds between unlike species, so NH3 and H2O are hindered too much. In 5678 of our rev-vdW-DF2 calculations of a fragment or a saddle in a layer of another, made after this rule was chosen, the mean rise was 0.52 eV, and 0.80 eV by this rule, whose mean error was 0.50 eV (77% of the rises' mean size). 40% of those layers were of O, CO, Cl or F, and 75% on pure metals. A full layer can jam, since a step's products need their whole size in it, which can give a false lack of growth. Growth can be very sensitive to those sizes: making one residue 7% smaller cut one cycle's a hundredfold, and giving fragments that differ only in H their own sizes, in place of one, moved some onsets by over 200 K, in several functionals alike. The model also assumes that H crowds only H, that bare metal atoms crowd only each other, that a co-reactant's own O, N, halogen, Si, B, Al or Zn species crowd only each other (but for O beside a halide or oxide precursor), and that all the rest crowd each other. In DFT's layers those groups do crowd each other. The assumption stands in for a real layer's defects and for reactions on top of it, so the groups' amounts can add up to more than a real face holds. One further run has a single group. Where a layer was calculated in two cells, and its lone fragment binds more strongly in the wider one than in the narrower, that gain is left out, as is any smaller repulsion."}, "checks_against_measurements": ["This model missed our pass mark against published processes (70% of each outcome right, and temperatures within 50 K, better than guessing their median and 75% in order). So did an earlier version, whose cases guided its changes. It ran at its own doses, on flat faces, and is fitted to no case, but wasn't built blind to any. Growth counted, self-limited or not, at any temperature that the paper tried, unless one foreign solid stayed favoured. The figures are rev-vdW-DF2's. Its new cases are too few for a pass. Of 6 processes that grew the metal, it grew it in 3, but all of those are just old cases with one more dose. In 6 that grew an oxide or a nitride, it grew no metal, but nothing else either. For 7 precursors, its temperatures of decomposition were a mean 219 K from the published ones (42% of the absolute temperature; +162 K with its sign), or 120 K (23%; +40 K) if their carbon can become graphite, against 85 K for guessing their median. Many of the published ones are only upper bounds, and one is disputed. On the old cases, which are no test of the changes, it grew the metal in 19 of the 24 that did (RPBE in 4, and rev-vdW-DF2 in 2 if every adsorbate crowds every other), and wrongly in 3 of the 11 that didn't. It was off by 78 K (16%; +58 K) in 18 lowest reported temperatures of growth, against 47 K for guessing, and by 267 K (50%; +255 K) in 8 of decomposition, or 126 K (24%; +37 K) with graphite, against 86 K. Temperatures outside 50 to 650 °C count as those ends, and without graphite 9 of the 15 precursors didn't decompose below 650 °C. Most of the processes that grew the metal burn the ligands of Ru, Rh or Ir, and none confirms the model's growth from a chloride, or of a silicide or an aluminide.", "Against the tabulated enthalpies of 26 whole reactions of 12 precursors (halides, carbonyls and RuO₄), for each molecule of precursor, the mean absolute error was 1.57 eV (47% of the mean size) in rev-vdW-DF2, 1.59 (47%) in r²SCAN+rVV10, 1.94 (57%) in optB88-vdW and 1.76 (52%) in RPBE. Every one was too far uphill in every method, so the methods' spread doesn't show this error. VASP repeated three of them in all but RPBE, and was a further 0.05 to 0.36 eV uphill (2% to 13% of the error). In rev-vdW-DF2, 93 differences between them of over 0.3 eV (5.1 on average) were 15% off, and 95% had the right sign. So rev-vdW-DF2 missed our pass mark (0.5 eV and 15%). For 3 that burn two precursors' ligands, the mean absolute error was 5.53 eV (8.9% of the mean size) in rev-vdW-DF2, 4.46 (7.1%) in r²SCAN+rVV10, 5.67 (9.1%) in optB88-vdW and 4.88 (7.8%) in RPBE. So rev-vdW-DF2 missed our pass mark (the same).", "Against 15 barriers of small molecules on Ru, Rh, Ir and NiAl, derived from measurements (three are those of functionals that match molecular beams, one of them RPBE), the mean absolute error was 0.41 eV (46% of the mean size) in rev-vdW-DF2, 0.50 (55%) in r²SCAN+rVV10, 0.35 (39%) in optB88-vdW and 0.16 (18%) in RPBE. On average rev-vdW-DF2 put the 7 from the gas 0.56 eV (77%) too low, the 5 splittings on the surface 0.29 eV (31%) too low and the 3 recombinations 0.28 eV (22%) too high. In rev-vdW-DF2, 29 differences between them of over 0.2 eV (0.87 on average) were 58% off, and 86% had the right sign. So rev-vdW-DF2 missed our pass mark (0.2 eV and 25%, with differences under 50% off and 85% right in sign). RPBE met it. Trends between faces are barely tested. No measured case had a halogen, a precursor or a large ligand, or was on Mo or a silicide.", "Against 9 binding energies of H, O and small molecules on Ru, Rh and Ir, derived from measurements, the mean absolute error was 0.33 eV (29% of the mean size) in rev-vdW-DF2, 0.49 (43%) in r²SCAN+rVV10, 0.33 (29%) in optB88-vdW and 0.29 (25%) in RPBE. In rev-vdW-DF2, all of them were too strong. RPBE's error is mostly that of NH₃ and two alkanes, which it binds too weakly or not at all. In rev-vdW-DF2, 7 differences between them of over 0.2 eV (0.61 on average) were 25% off, and 100% had the right sign. So rev-vdW-DF2 missed our pass mark (0.2 eV and 25%, with differences under 50% off and 85% right in sign). Trends between faces are barely tested. No measured case had a halogen, a precursor or a large ligand, or was on Mo or a compound."], "this_network": {"fragments": 86, "steps": {"with a saddle": 119, "dropped, since a fragment of theirs falls apart by itself": 1, "left out for want of a value": 1}, "layers": 18, "left_out": ["Ni(CH3CH(CH2)NCHCHNCH(CH3)CH3)* → Ni* + CH3CH(CH2)NCHCHNCH(CH3)CH3*"]}, "how_steps_are_given": "Each functional's list is the reaction energy and the barrier (electronic, in eV), and log10 of the rate constant per second at 200, 300 and 400 °C. All are for the bare face, and count from reactants that lie apart, so crowding changes them. A rate is the constant times each reactant's coverage, and a landing's is for one site at its dose's pressure. The bonds and the prefactor are rev-vdW-DF2's, and the prefactor goes with the electronic barrier at 300 °C. The lists of fastest steps rank only scissions, chosen transfers and desorption, and not additions or most other reverse steps, which may be faster.", "cycle": {"simulation": "rev-vdW-DF2's at 225 °C", "outcome": "self-limited growth, off the film's composition, with solid SiC favoured; the precursor by itself deposits more if its residues can form Ni3C (which is unstable to its elements at 300 °C, and so stands for an impure film)", "its last cycle's balance for each Ni atom, to two figures, without traces but with side reactions, which an endless supply of gas can make huge": "Ni(iPr-dad)2(g) + 3.9 SiH3Cl(g) → NiSi2(s) + 0.69 iPr-dad(g) + 1.2 CH3CHCH2(g) + 1.3 CH2CCH2(g) + 1.9 SiCl2(g) + 0.065 C2H4(g) + 2.6 HCN(g) + 8.4 H2(g) + 0.15 HCl(g)", "route": "One closed route along that cycle's net flows, for one unit of NiSi2. Others run beside it, so its net reaction needn't be the balance.", "net": {"reaction": "Ni(iPr-dad)2(g) + 4 SiH3Cl(g) → NiSi2(s) + iPr-dad(g) + CH3CHCH2(g) + CH2CCH2(g) + 2 SiCl2(g) + 2 HCN(g) + 8 H2(g)", "electronic energy, and free energy at 200, 300 and 400 °C with each gas at 1 bar, in eV": {"rev-vdW-DF2": [7.69, -0.3, -1.73, -3.17], "r²SCAN+rVV10": [8.96, 0.97, -0.46, -1.91], "optB88-vdW": [7.94, -0.05, -1.48, -2.92], "RPBE": [5.99, -2.0, -3.44, -4.88]}, "agreement": "The functionals agree on the sign at 300 °C, where they differ by up to 2.98 eV, or 168% of its mean size.", "by_other_methods": {"about": "Enthalpy at 298 K, partly from measurement. The gases and the solid's free atoms are in each method, in Gaussians, with rev-vdW-DF2's vibrations. The atoms condense by their elements' measured enthalpies of sublimation (CRC Handbook, 2000), and a compound forms from its elements in rev-vdW-DF2. It has no spin–orbit coupling, whose lowering of a heavy atom would put deposition further downhill. No rate or simulation uses it. Against the tabulated enthalpies of 12 reductions of gaseous halides and oxides by H₂, the mean absolute error was 0.46 eV (20% of the mean size) in ωB97M-V, 0.55 (23%) in ωB97M(2) and 0.35 (15%) in CCSD(T). So ωB97M-V missed our pass mark (0.5 eV and 15%). On the 26 reactions by which the slabs' methods were checked, the mean absolute error was 0.72 eV (21% of the mean size) in ωB97M-V, 0.85 (25%) in ωB97M(2) and 0.32 (9.4%) in CCSD(T). On the 3 that burn ligands, the mean absolute error was 1.68 eV (2.7% of the mean size) in ωB97M-V, 1.68 (2.7%) in ωB97M(2) and 0.32 (2.1%) in CCSD(T) (on the 1 that gave a value). No scored case had Rh or Ir. The double hybrid ωB97M(2) can break down on Ni and Co complexes: it gives 4.0 eV for Ni(CO)4 → Ni + 4 CO, over twice CCSD(T)'s 1.9. No scored case had Co.", "enthalpy_at_25_°C_eV": {"ωB97M-V": 6.37, "ωB97M(2)": 6.85}}}, "doses": [{"dose": "Ni(iPr-dad)2", "sum": "Ni(iPr-dad)2(g) + 4 SiCl* → NiSi2(s) + iPr-dad(g) + CH3CHCH2(g) + CH2CCH2(g) + 2 SiCl2(g) + 2 HCN(g) + 2 H2(g)", "steps": [{"step": "Ni(iPr-dad)2(g) → Ni(iPr-dad)2*", "rev-vdW-DF2": [-2.17, 0.0, 3.6, 3.6, 3.6], "r²SCAN+rVV10": [-2.9, 0.0, 3.6, 3.6, 3.6], "optB88-vdW": [-2.31, 0.0, 3.6, 3.6, 3.6], "RPBE": [0.31, 0.31, -6.8, -6.2, -5.7]}, {"step": "Ni(iPr-dad)2* → Ni(CH3CH(CH2)NCHCHNCH(CH3)CH3)(iPr-dad)* + H*", "rev-vdW-DF2": [-0.94, 0.95, 3.3, 4.9, 6.1], "r²SCAN+rVV10": [-0.75, 1.05, 2.3, 4.1, 5.4], "optB88-vdW": [-0.8, 1.01, 2.7, 4.4, 5.7], "RPBE": [-0.04, 0.89, 4.0, 5.5, 6.6], "bonds_at_the_saddle": "C–H 1.73 Å", "log10_prefactor": 13.3}, {"step": "Ni(CH3CH(CH2)NCHCHNCH(CH3)CH3)(iPr-dad)* → Ni(iPr-dad)* + CH3CH(CH2)NCHCHNCH(CH3)CH3*", "rev-vdW-DF2": [-0.7, 0.34, 10.0, 10.7, 11.2], "r²SCAN+rVV10": [-0.8, 0.44, 9.0, 9.8, 10.4], "optB88-vdW": [-0.5, 0.32, 10.3, 10.9, 11.4], "RPBE": [-0.93, 0.1, 12.6, 12.8, 13.0], "bonds_at_the_saddle": "Ni–N 3.01 Å", "log10_prefactor": 13.7}, {"step": "Ni(iPr-dad)* → Ni* + iPr-dad*", "rev-vdW-DF2": [0.12, 0.51, 7.6, 8.6, 9.3], "r²SCAN+rVV10": [0.15, 0.66, 6.0, 7.3, 8.2], "optB88-vdW": [0.07, 0.36, 9.1, 9.8, 10.3], "RPBE": [0.19, 0.19, 10.8, 11.2, 11.5], "bonds_at_the_saddle": "Ni–C 2.92 Å", "log10_prefactor": 13.0}, {"step": "CH3CH(CH2)NCHCHNCH(CH3)CH3* → CH3CH(CH3)NCHCHNC(CH2)CH3* + H*", "rev-vdW-DF2": [-0.37, 0.68, 6.7, 7.7, 8.4], "r²SCAN+rVV10": [-0.46, 0.56, 7.9, 8.7, 9.3], "optB88-vdW": [-0.23, 0.88, 4.6, 6.0, 6.9], "RPBE": [0.0, 1.08, 2.4, 4.1, 5.4], "bonds_at_the_saddle": "C–H 1.59 Å", "log10_prefactor": 13.7}, {"step": "iPr-dad* → iPr-dad(g)", "rev-vdW-DF2": [2.68, 2.68, -7.9, -3.1, 0.3], "r²SCAN+rVV10": [3.12, 3.12, -12.6, -7.0, -3.0], "optB88-vdW": [2.63, 2.63, -7.4, -2.7, 0.6], "RPBE": [0.35, 0.35, 13.0, 13.1, 13.1], "log10_prefactor": 20.4}, {"step": "CH3CH(CH3)NCHCHNC(CH2)CH3* → CH3CH(CH3)NCHCNC(CH2)CH3* + H*", "rev-vdW-DF2": [0.28, 0.87, 6.7, 8.1, 9.1], "r²SCAN+rVV10": [0.37, 0.99, 5.3, 7.0, 8.2], "optB88-vdW": [0.2, 0.81, 7.2, 8.6, 9.5], "RPBE": [-0.32, 0.27, 13.0, 13.1, 13.1], "bonds_at_the_saddle": "C–H 1.50 Å", "log10_prefactor": 15.7}, {"step": "CH3CH(CH3)NCHCNC(CH2)CH3* → CH3CH(CH2)NCHCNC(CH2)CH3* + H*", "rev-vdW-DF2": [0.44, 0.84, 4.1, 5.4, 6.4], "r²SCAN+rVV10": [0.38, 0.79, 4.7, 5.9, 6.7], "optB88-vdW": [0.63, 1.06, 1.7, 3.4, 4.7], "RPBE": [1.05, 1.42, -2.1, 0.3, 2.0], "bonds_at_the_saddle": "C–H 1.64 Å", "log10_prefactor": 12.8}, {"step": "CH3CH(CH2)NCHCNC(CH2)CH3* → CH3C(CH2)NCCHN* + CH3CHCH2*", "rev-vdW-DF2": [-0.38, 1.19, 2.1, 4.3, 5.8], "r²SCAN+rVV10": [-0.41, 1.2, 2.1, 4.2, 5.8], "optB88-vdW": [-0.46, 1.1, 3.1, 5.1, 6.5], "RPBE": [-0.77, 1.05, 3.6, 5.5, 6.9], "bonds_at_the_saddle": "N–C 2.20 Å", "log10_prefactor": 14.8}, {"step": "CH3C(CH2)NCCHN* → CH2C(CH2)NCCHN* + H*", "rev-vdW-DF2": [0.24, 0.72, 6.0, 7.2, 8.0], "r²SCAN+rVV10": [0.22, 0.69, 6.4, 7.5, 8.2], "optB88-vdW": [0.3, 0.81, 5.1, 6.4, 7.3], "RPBE": [0.36, 0.86, 4.6, 6.0, 6.9], "bonds_at_the_saddle": "C–H 1.61 Å", "log10_prefactor": 13.5}, {"step": "CH2C(CH2)NCCHN* → CH2C(CH2)NC* + HCN*", "rev-vdW-DF2": [0.23, 1.15, 2.3, 4.4, 5.8], "r²SCAN+rVV10": [0.15, 1.18, 2.0, 4.1, 5.6], "optB88-vdW": [0.29, 1.23, 1.5, 3.7, 5.3], "RPBE": [0.19, 1.16, 2.2, 4.3, 5.8], "bonds_at_the_saddle": "C–C 1.93 Å", "log10_prefactor": 14.5}, {"step": "CH2C(CH2)NC* → CH2CCH2* + CN*", "rev-vdW-DF2": [0.07, 1.39, -0.2, 2.3, 4.0], "r²SCAN+rVV10": [-0.02, 1.46, -1.0, 1.6, 3.5], "optB88-vdW": [0.11, 1.32, 0.5, 2.9, 4.5], "RPBE": [0.05, 1.3, 0.7, 3.1, 4.7], "bonds_at_the_saddle": "N–C 2.20 Å", "log10_prefactor": 14.5}, {"step": "CH3CHCH2* → CH3CHCH2(g)", "rev-vdW-DF2": [1.38, 1.38, 3.0, 5.4, 7.0], "r²SCAN+rVV10": [1.55, 1.55, 1.2, 3.9, 5.8], "optB88-vdW": [1.37, 1.37, 3.1, 5.5, 7.1], "RPBE": [0.62, 0.62, 11.1, 12.1, 12.7], "log10_prefactor": 17.5}, {"step": "CH2CCH2* → CH2CCH2(g)", "rev-vdW-DF2": [1.75, 1.75, -0.7, 2.4, 4.6], "r²SCAN+rVV10": [1.97, 1.97, -3.0, 0.5, 2.9], "optB88-vdW": [1.63, 1.63, 0.6, 3.5, 5.5], "RPBE": [0.88, 0.88, 8.6, 10.1, 11.1], "log10_prefactor": 17.8}, {"step": "SiCl* → Cl* + Si*", "times": "2", "rev-vdW-DF2": [-0.21, 0.32, 8.9, 9.5, 9.9], "r²SCAN+rVV10": [-0.26, 0.32, 9.0, 9.6, 10.0], "optB88-vdW": [-0.17, 0.35, 8.6, 9.2, 9.7], "RPBE": [0.03, 0.52, 6.8, 7.8, 8.4], "bonds_at_the_saddle": "Si–Cl 2.28 Å", "log10_prefactor": 12.3}, {"step": "SiCl* + Cl* → SiCl2*", "times": "2", "rev-vdW-DF2": [0.13, 0.24, 9.9, 10.3, 10.6], "r²SCAN+rVV10": [0.01, 0.18, 10.5, 10.8, 11.1], "optB88-vdW": [0.16, 0.25, 9.8, 10.2, 10.5], "RPBE": [0.35, 0.44, 7.7, 8.5, 9.1], "bonds_at_the_saddle": "Si–Cl 2.75 Å", "log10_prefactor": 12.4}, {"step": "SiCl2* → SiCl2(g)", "times": "2", "rev-vdW-DF2": [2.7, 2.7, -10.8, -5.9, -2.6], "r²SCAN+rVV10": [3.21, 3.21, -16.2, -10.5, -6.4], "optB88-vdW": [2.56, 2.56, -9.3, -4.7, -1.5], "RPBE": [1.88, 1.88, -2.0, 1.3, 3.6], "log10_prefactor": 17.8}, {"step": "CN* + H* → HCN*", "rev-vdW-DF2": [0.21, 0.71, 5.7, 7.1, 8.0], "r²SCAN+rVV10": [0.29, 0.7, 5.9, 7.2, 8.1], "optB88-vdW": [0.2, 0.74, 5.4, 6.8, 7.8], "RPBE": [0.25, 0.76, 5.3, 6.7, 7.7], "bonds_at_the_saddle": "C–H 1.58 Å", "log10_prefactor": 13.3}, {"step": "HCN* → HCN(g)", "times": "2", "rev-vdW-DF2": [1.32, 1.32, 2.8, 5.1, 6.8], "r²SCAN+rVV10": [1.52, 1.52, 0.7, 3.4, 5.3], "optB88-vdW": [1.23, 1.23, 3.7, 5.9, 7.4], "RPBE": [0.69, 0.69, 9.5, 10.6, 11.5], "log10_prefactor": 16.7}, {"step": "2 H* → H2*", "times": "2", "rev-vdW-DF2": [-0.04, 0.4, 9.3, 10.1, 10.7], "r²SCAN+rVV10": [-0.05, 0.37, 9.7, 10.4, 10.9], "optB88-vdW": [-0.09, 0.4, 9.4, 10.2, 10.7], "RPBE": [-0.01, 0.47, 8.7, 9.6, 10.2], "bonds_at_the_saddle": "H–H 1.59 Å", "log10_prefactor": 13.7}, {"step": "H2* → H2(g)", "times": "2", "rev-vdW-DF2": [0.58, 0.58, 9.0, 9.9, 10.6], "r²SCAN+rVV10": [0.73, 0.73, 7.4, 8.6, 9.5], "optB88-vdW": [0.52, 0.52, 9.7, 10.5, 11.1], "RPBE": [0.37, 0.37, 11.2, 11.7, 12.1], "log10_prefactor": 15.0}, {"step": "Ni* → Ni(s)", "reaction_energy_eV": {"rev-vdW-DF2": -0.06, "r²SCAN+rVV10": -0.2, "optB88-vdW": -0.02, "RPBE": 0.08}}, {"step": "1/2 Ni(s) + Si* → 1/2 NiSi2(s)", "times": "2", "reaction_energy_eV": {"rev-vdW-DF2": -0.05, "r²SCAN+rVV10": -0.16, "optB88-vdW": -0.03, "RPBE": 0.04}}]}, {"dose": "SiH3Cl", "sum": "4 SiH3Cl(g) → 6 H2(g) + 4 SiCl*", "steps": [{"step": "SiH3Cl(g) → SiH3Cl*", "times": "4", "rev-vdW-DF2": [-1.84, 0.0, 5.0, 5.0, 4.9], "r²SCAN+rVV10": [-2.12, 0.0, 5.0, 5.0, 4.9], "optB88-vdW": [-1.7, 0.0, 5.0, 5.0, 4.9], "RPBE": [-1.07, 0.0, 5.0, 5.0, 4.9]}, {"step": "SiH3Cl* → SiH2Cl* + H*", "times": "4", "rev-vdW-DF2": [-0.38, 0.04, 12.9, 13.0, 13.0], "r²SCAN+rVV10": [-0.49, 0.04, 12.9, 13.0, 13.0], "optB88-vdW": [-0.24, 0.05, 12.8, 12.9, 12.9], "RPBE": [-0.37, 0.05, 12.8, 12.9, 12.9], "bonds_at_the_saddle": "Si–H 2.10 Å", "log10_prefactor": 13.3}, {"step": "SiH2Cl* → SiHCl* + H*", "times": "4", "rev-vdW-DF2": [0.29, 0.3, 10.7, 11.2, 11.6], "r²SCAN+rVV10": [0.35, 0.35, 10.1, 10.8, 11.3], "optB88-vdW": [0.3, 0.33, 10.4, 10.9, 11.3], "RPBE": [0.25, 0.28, 10.9, 11.4, 11.7], "bonds_at_the_saddle": "Si–H 2.27 Å", "log10_prefactor": 13.9}, {"step": "SiHCl* → SiCl* + H*", "times": "4", "rev-vdW-DF2": [0.13, 0.24, 11.1, 11.5, 11.8], "r²SCAN+rVV10": [0.31, 0.31, 10.4, 11.0, 11.4], "optB88-vdW": [0.12, 0.28, 10.7, 11.2, 11.5], "RPBE": [-0.11, 0.21, 11.4, 11.8, 12.0], "bonds_at_the_saddle": "Si–H 2.22 Å", "log10_prefactor": 13.6}, {"step": "2 H* → H2*", "times": "6", "values": "as above"}, {"step": "H2* → H2(g)", "times": "6", "values": "as above"}]}]}, "competing_reactions": {"fastest_steps_of_each_reactant_and_ligand": {"Ni(iPr-dad)2*": [{"step": "Ni(iPr-dad)2* → Ni(CH3CH(CH2)NCHCHNCH(CH3)CH3)(iPr-dad)* + H*", "values": "as above"}, {"step": "Ni(iPr-dad)2* → Ni(iPr-dad)* + iPr-dad*", "rev-vdW-DF2": [-2.4, 1.0, 1.7, 3.7, 5.0], "r²SCAN+rVV10": [-2.36, 1.15, 0.1, 2.4, 3.9], "optB88-vdW": [-2.04, 0.97, 2.0, 3.9, 5.2], "RPBE": [-1.59, 1.26, -1.1, 1.3, 3.0], "bonds_at_the_saddle": "Ni–N 2.58 Å", "log10_prefactor": 12.4}, {"step": "Ni(iPr-dad)2* → Ni(iPr-dad)2(g)", "rev-vdW-DF2": [2.17, 2.17, -3.0, 1.0, 3.8], "r²SCAN+rVV10": [2.9, 2.9, -10.8, -5.4, -1.7], "optB88-vdW": [2.31, 2.31, -4.5, -0.2, 2.7], "RPBE": [-0.31, 0.0, 13.0, 13.1, 13.1], "log10_prefactor": 20.1}], "SiH3Cl*": [{"step": "SiH3Cl* → SiH2Cl* + H*", "values": "as above"}, {"step": "SiH3Cl* → SiH3* + Cl*", "rev-vdW-DF2": [-0.56, 0.6, 6.5, 7.6, 8.4], "r²SCAN+rVV10": [-0.7, 0.62, 6.4, 7.5, 8.3], "optB88-vdW": [-0.46, 0.64, 6.1, 7.3, 8.1], "RPBE": [-0.43, 0.66, 5.9, 7.1, 7.9], "bonds_at_the_saddle": "Si–Cl 3.14 Å", "log10_prefactor": 12.9}, {"step": "SiH3Cl* → SiH3Cl(g)", "rev-vdW-DF2": [1.84, 1.84, -2.5, 0.9, 3.2], "r²SCAN+rVV10": [2.12, 2.12, -5.4, -1.6, 1.1], "optB88-vdW": [1.7, 1.7, -1.0, 2.1, 4.2], "RPBE": [1.07, 1.07, 5.8, 7.7, 9.0], "log10_prefactor": 17.0}], "iPr-dad*": [{"step": "iPr-dad* → CH3CH(CH2)NCHCHNCH(CH3)CH3* + H*", "rev-vdW-DF2": [0.76, 1.18, 0.9, 2.9, 4.3], "r²SCAN+rVV10": [0.81, 1.36, -1.0, 1.3, 2.9], "optB88-vdW": [0.74, 1.15, 1.2, 3.1, 4.5], "RPBE": [0.62, 1.18, 0.9, 2.9, 4.3], "bonds_at_the_saddle": "C–H 1.66 Å", "log10_prefactor": 13.2}, {"step": "iPr-dad* → iPr-dad(g)", "values": "as above"}]}, "the_precursor_alone": {"about": "One dose and purge of the precursor on the clean face at 400 °C, in rev-vdW-DF2's simulation.", "gases_given_off_less_taken_up_per_nm2": {"H2(g)": 11, "HCN(g)": 5.1, "Ni(iPr-dad)2(g)": -1.7, "CH3CHCH2(g)": 1.4, "CH2CCH2(g)": 1.3, "iPr-dad(g)": 0.88, "C2H2(g)": 0.14}, "left_on_each_nm2": {"C2*": 3.5, "Ni*": 0.1}, "one_of_its_routes": "12/7 Ni2Si(s) + Ni(iPr-dad)2(g) → 1/7 Ni31Si12(s) + 2 iPr-dad(g)", "steps": [{"step": "Ni(iPr-dad)2(g) → Ni(iPr-dad)2*", "values": "as above"}, {"step": "Ni(iPr-dad)2* → Ni(iPr-dad)* + iPr-dad*", "values": "as above"}, {"step": "Ni(iPr-dad)* → Ni* + iPr-dad*", "values": "as above"}, {"step": "iPr-dad* → iPr-dad(g)", "times": "2", "values": "as above"}, {"step": "Ni* → Ni(s)", "values": "as above"}, {"step": "31/7 Ni2Si(s) → 2/7 Ni31Si12(s) + Si*", "times": "0.3871", "reaction_energy_eV": {"rev-vdW-DF2": 0.79, "r²SCAN+rVV10": 0.94, "optB88-vdW": 0.69, "RPBE": 0.68}}, {"step": "Ni(s) + Si* → NiSi(s)", "reaction_energy_eV": {"rev-vdW-DF2": -0.54, "r²SCAN+rVV10": -0.59, "optB88-vdW": -0.5, "RPBE": -0.42}}, {"step": "31/19 NiSi(s) → 1/19 Ni31Si12(s) + Si*", "times": "0.6129", "reaction_energy_eV": {"rev-vdW-DF2": 0.09, "r²SCAN+rVV10": 0.13, "optB88-vdW": 0.09, "RPBE": -0.04}}]}, "by_thermodynamics": {"about": "Each reactant's most favourable overall reaction by itself or with the film, whatever its rate, among the calculated solids and this network's gases, by rev-vdW-DF2's free energy at 300 °C.", "Ni(iPr-dad)2": {"reaction": "15 Ni2Si(s) + Ni(iPr-dad)2(g) → Ni31Si12(s) + Si3N4(s) + 8 C(s) + 8 CH4(g)", "electronic energy, and free energy at 200, 300 and 400 °C with each gas at 1 bar, in eV": {"rev-vdW-DF2": [-9.31, -14.12, -14.98, -15.81], "r²SCAN+rVV10": [-10.13, -14.93, -15.79, -16.63], "optB88-vdW": [-10.22, -15.02, -15.88, -16.72], "RPBE": [-8.78, -13.59, -14.44, -15.28]}, "agreement": "The functionals agree on the sign at 300 °C, where they differ by up to 1.44 eV, or 9% of its mean size."}, "SiH3Cl": {"reaction": "3/4 Ni2Si(s) + SiH3Cl(g) → 3/2 NiSi(s) + 1/4 SiCl4(g) + 3/2 H2(g)", "electronic energy, and free energy at 200, 300 and 400 °C with each gas at 1 bar, in eV": {"rev-vdW-DF2": [-0.48, -0.79, -0.85, -0.9], "r²SCAN+rVV10": [-0.42, -0.73, -0.79, -0.85], "optB88-vdW": [-0.39, -0.7, -0.75, -0.81], "RPBE": [-0.24, -0.56, -0.61, -0.67]}, "agreement": "The functionals agree on the sign at 300 °C, where they differ by up to 0.24 eV, or 32% of its mean size."}}, "decomposition_in_the_gas": {"method": "Single points in Gaussian bases in our DFT code, on PBE0-D3(BJ) structures, for the single steps that a search with the learned potential OrbMol-v2 found likeliest. Saddles have transition-state theory's rates, and bonds that break without one a ceiling, from rejoining at every collision. The rates are for 10 Pa of the vapour in 100 Pa of N2, and are forward ones alone, so less is lost where the products rejoin. Surfaces, chains and routes of several steps aren't counted, and can be far faster. Against 5 measured rates of silanes' and aluminium alkyls' eliminations at high pressure, the rates were off by a mean factor of 18.1 in ωB97M-V, 19.8 in PBE0-D3(BJ) and 86.0 in r²SCAN-D4. As free-energy barriers, in ωB97M-V, 8 differences between them of over 0.2 eV (0.68 on average) were 29% off, and 100% had the right sign. So ωB97M-V missed our pass mark (tenfold, with differences under 50% off and 85% right in sign). No transition metal's rate was checked, nor the slowing at low pressure. These rates aren't in the simulation.", "Ni(iPr-dad)2": {"fastest_at_400_°C": "Ni(iPr-dad)2 → Ni(iPr-dad) + iPr-dad", "doubts": ["Some of these results are doubtful; see the notes after them."], "log10 of a ceiling on the calculated channels' forward rate per second at 200, 300 and 400 °C": {"ωB97M-V": [-4.8, -0.2, 3.0], "PBE0-D3(BJ)": [-4.6, -0.4, 2.6], "r²SCAN-D4": [-3.1, 0.8, 3.5], "ωB97M(2)": [-3.0, 1.3, 4.3]}, "notes_on_the_results": {"doubts": ["The fastest channel, Ni(iPr-dad)2 → Ni(iPr-dad) + iPr-dad, needs a change of spin, so its real rate may be lower by many powers of ten."]}}, "SiH3Cl": {"fastest_at_400_°C": "SiH3Cl → SiHCl + H2", "log10 of the calculated channels' forward rate per second at 200, 300 and 400 °C": {"ωB97M-V": [-16.1, -11.2, -7.7], "PBE0-D3(BJ)": [-14.9, -10.2, -6.9], "r²SCAN-D4": [-14.4, -9.8, -6.6], "ωB97M(2)": [-17.2, -12.1, -8.5], "CCSD(T)": [-16.5, -11.5, -8.0]}}}}, "simulated_growth": {"about": "Simulated every 25 °C. Growth is the metal's atoms a nm² in the last cycle, and counts from 0.15. It's unlimited, as in chemical vapour deposition, if it's over 30 or if a dose of the precursor by itself still deposits over a quarter as much after 200 to 1,900 s of it, on the shared steps, which lack any traps or routes that this cycle's add. That deposit may then still be changing, by tenfold or more. What one reactant deposits otherwise is named at about that share, and etching is a net loss of the metal. Such rates assume an endless supply of gas. Self-limited growth needn't be saturated, since the cycle may clear the residues that stop a reactant by itself. A window is where growth is self-limited, the metal's share of the deposit is within 9 at.% of the film's, the precursor doesn't go on depositing with its residues, and no foreign solid is named. One is named only if it's favoured at the end of every dose (in unlimited growth, of the precursor's), among the elements and the incomplete set of compounds, nearly all binary, that were calculated. The face also has to hold over one atom a nm² of each of its foreign elements, even if only in whole ligands, so a solid may be favoured within a window too. Of several, the one that gains most for each of its atoms is named, though another may be more stable. Where the cycles swing, and no solid passes that test in all of them, one that passes it in over half of them is named. Wherever growth passed those tests as self-limited, up to five cycles were also run with the precursor's dose 100 times as long, and likewise with that of any co-reactant with Al or Zn. The precursor's part of a deposit is its metal, and that co-reactant's is all the rest. Unless that part was then under 4.5 atoms a nm², or under 7.5 times the usual growth, whole runs followed with the dose 10 and 100 times as long, and one that swings gives its mean. A rise from one length to the next is steep if each usual dose's length adds over 0.15 atoms a nm², and over a quarter of the usual growth. Growth doesn't count as self-limited where that part passes 45 atoms a nm² (80 for the precursor on a metal, with a co-reactant of Si or B, or with one of Al or Zn where the precursor alone deposits under 0.15) with or after a steep rise, even if it then levels off. Where the hundredfold dose gave under 45, but over 13.5 and over 22.5 times the usual growth, a dose 1,000 times as long was run too, which counts only if its own rise is steep. All those runs start from the clean face, which a longer dose can poison sooner, so a rise can be missed. The amounts are given up to 400 °C, and not for the further runs. All four functionals put every checked deposition from a halide, a carbonyl or RuO4 too far uphill, by about half of its enthalpy's mean size, so a lack of growth, or etching, may be false even where they agree.", "doubt": "Any metal from the precursor by itself grows at this compound face's rates, though it would soon cover the face, so such growth may be false. At 250 to 275 °C in optB88-vdW the deposit rises in step with the precursor's dose, though the precursor alone deposits almost nothing. That run has only the shared steps, and may crowd the precursor's own O, N or Si differently, so either result may be false. The precursor's carbon has no sink in the model's main runs, so any that stays shuts the face, and limits the growth by assumption. A lack of deposition by the precursor alone, or a window's upper end, is therefore no sign that it's stable. In the other limit, if its carbon can also become graphite with no barrier, which may be too easy, the precursor alone first goes on depositing at 225 °C in rev-vdW-DF2. Only bare C atoms and chains become graphite, so any other fragments can jam the face, and delay that by over 100 K. Growth counts as self-limited at 525 to 650 °C in r²SCAN+rVV10; 225 °C in optB88-vdW, though it's unlimited at a lower temperature. Only thresholds tell the two apart, so it may still rise in step with the dose. Near or below the simulated amounts of Si* and SiCl*, DFT's layers rebuild the face or react, so their saturation is unsure, and a real face may go on reacting.", "rev-vdW-DF2": {"outcomes": {"50 to 175 °C": "no growth of Ni2Si, with solid C favoured", "200 °C": "self-limited growth, with solid C favoured", "225 to 250 °C": "self-limited growth, off the film's composition, with solid SiC favoured; the precursor by itself deposits more if its residues can form Ni3C (which is unstable to its elements at 300 °C, and so stands for an impure film)", "275 to 650 °C": "no growth of Ni2Si, with solid SiC favoured"}, "°C": [100, 150, 200, 250, 300, 350, 400], "Ni in a cycle": [0, 0, 0.16, 0.7, 0, 0, 0], "Si in a cycle": [0, 0, 0.091, 1.4, 0, 0, 0], "Ni from the precursor alone, with no sink for its carbon": [0, 0.0087, 0.014, 0.0081, 0, 0, 0], "the same if its residues can form solids": [0, 0.0087, 0.015, 0.81, 0, 0, 0], "Ni from the precursor alone, if its residues can form solids, and its carbon graphite, with no barrier": [0, 0.0087, 0.014, 1.5, 6.4, 20, 46], "atoms a nm² in a cycle with longer doses of Ni(iPr-dad)2": {"225 °C": {"times as long": [1, 10, 100], "Ni": [0.58, 1.6, 5.8], "Si": [1.2, 3.1, 6.0]}, "250 °C": {"times as long": [1, 10, 100, 1000], "Ni": [0.7, 3.8, 33, 150], "Si": [1.4, 5.8, 34, 150]}}, "still_changing_in_the_last_cycle": "475 to 625 °C", "earlier_cycles_that_did_grow_where_the_last_doesn't,_if_ten_or_more": {"275 °C": 29, "300 °C": 15}, "C left in broken ligands by its first dose": [6.0, 10, 10, 5.5, 4.2, 8.7, 7.0], "at_175_°C_where_the_cycles_give_no_growth": {"left_on_each_nm2": {"SiCl*": 11, "CH2C(CH2)NC*": 2.5, "CH2CN*": 0.45, "C2*": 0.35}, "most_limiting_step": "CH2C(CH2)NC* → CH2CCH2* + CN*, in the dose and purge of SiH3Cl. Its barrier on the bare face is 1.39 eV. Made ten times faster both ways, it raises the growth a few cycles later from 0.014 to 0.077, the most of 28 tried that pile up no residue. Over the last 20 of 200 more cycles the mean growth is 0.052 with that haste, and 0.011 without."}}, "r²SCAN+rVV10": {"outcomes": {"50 to 75 °C": "no growth of Ni2Si, with solid C favoured", "100 to 125 °C": "no growth of Ni2Si, with solid SiC favoured", "150 to 200 °C": "no growth of Ni2Si, with solid C favoured", "225 °C": "no growth of Ni2Si, with solid SiC favoured", "250 °C": "self-limited growth, off the film's composition, with solid C favoured", "275 °C": "unlimited growth, off the film's composition, with solid C favoured", "300 °C": "unlimited growth, off the film's composition, with solid C favoured; the precursor by itself deposits more if its residues can form Ni3C (which is unstable to its elements at 300 °C, and so stands for an impure film)", "325 to 500 °C": "no growth of Ni2Si, with solid SiC favoured", "525 to 625 °C": "self-limited growth, off the film's composition, with solid SiC favoured", "650 °C": "self-limited growth, off the film's composition, with solid SiC favoured; the precursor by itself deposits more if its residues can form Ni3C (which is unstable to its elements at 300 °C, and so stands for an impure film)"}, "°C": [100, 150, 200, 250, 300, 350, 400], "Ni in a cycle": [0, 0, 0.0052, 0.55, 2.5, 0.007, 0.013], "Si in a cycle": [0, 0, 0, 1.1, 5.0, 0.014, 0.026], "Ni from the precursor alone, with no sink for its carbon": [0, 0, 0, 0.13, 2.1, 0, 0], "the same if its residues can form solids": [0, 0, 0, 0.13, 2.6, 0, 0], "Ni from the precursor alone, if its residues can form solids, and its carbon graphite, with no barrier": [0, 0, 0, 0.16, 3.5, 20, 230], "still_changing_in_the_last_cycle": "325 °C", "earlier_cycles_that_did_grow_where_the_last_doesn't,_if_ten_or_more": {"325 °C": 55, "350 °C": 10}, "C left in broken ligands by its first dose": [5.9, 11, 13, 12, 7.6, 11, 15], "at_225_°C_where_the_cycles_give_no_growth": {"left_on_each_nm2": {"SiCl*": 7.9, "Si*": 4.4, "CH2C(CH2)NC*": 2.0, "CH2CN*": 1.1}, "most_limiting_step": "CH2C(CH2)NC* → CH2CCH2* + CN*, in the dose and purge of SiH3Cl. Its barrier on the bare face is 1.46 eV. Made ten times faster both ways, it raises the growth a few cycles later from 0.12 to 0.24, the most of 37 tried that pile up no residue. Over the last 20 of 200 more cycles the mean growth is 0.24 with that haste, and 0.12 without."}}, "optB88-vdW": {"outcomes": {"50 to 150 °C": "no growth of Ni2Si, with solid C favoured", "175 °C": "self-limited growth, off the film's composition, with solid SiC favoured", "200 °C": "unlimited growth, off the film's composition, with solid C favoured", "225 °C": "self-limited growth, off the film's composition, with solid C favoured; a dose converts or removes nearly all of the main solid within reach, so the amounts may depend on that assumed depth", "250 to 275 °C": "growth, off the film's composition, with solid C favoured; a dose converts or removes nearly all of the main solid within reach, so the amounts may depend on that assumed depth; the deposit rises steeply with a longer dose of Ni(iPr-dad)2, to several layers", "300 °C": "unlimited growth, off the film's composition, with solid C favoured; a dose converts or removes nearly all of the main solid within reach, so the amounts may depend on that assumed depth", "325 to 400 °C": "unlimited growth, off the film's composition, with solid C favoured", "425 °C": "unlimited growth, off the film's composition, with solid C favoured; the precursor by itself deposits more if its residues can form Ni3C (which is unstable to its elements at 300 °C, and so stands for an impure film)", "450 to 525 °C": "unlimited growth, off the film's composition, with solid C favoured; a dose converts or removes nearly all of the main solid within reach, so the amounts may depend on that assumed depth; the precursor by itself deposits more if its residues can form Ni3C (which is unstable to its elements at 300 °C, and so stands for an impure film)", "550 °C": "unlimited growth, off the film's composition, with solid C favoured; a dose converts or removes nearly all of the main solid within reach, so the amounts may depend on that assumed depth", "575 °C": "unlimited growth, off the film's composition, with solid C favoured", "600 to 650 °C": "unlimited growth, off the film's composition, with solid C favoured; the precursor by itself deposits more if its residues can form Ni3C (which is unstable to its elements at 300 °C, and so stands for an impure film)"}, "°C": [100, 150, 200, 250, 300, 350, 400], "Ni in a cycle": [0, 0, 0.82, 3.8, 44, 160, 250], "Si in a cycle": [0, 0, 1.6, 5.8, 87, 330, 510], "Ni from the precursor alone, with no sink for its carbon": [0.0063, 0, 0.29, 0, 0, 160, 250], "Ni from the precursor alone, if its residues can form solids, and its carbon graphite, with no barrier": [0.0063, 0, 0.21, 0, 0, 180, 350], "atoms a nm² in a cycle with longer doses of Ni(iPr-dad)2": {"225 °C": {"times as long": [1, 10, 100], "Ni": [1.9, 4.4, 26], "Si": [3.8, 4.4, 26]}, "250 °C": {"times as long": [1, 10, 100], "Ni": [3.8, 26, 210], "Si": [5.8, 47, 250]}, "275 °C": {"times as long": [1, 10, 100], "Ni": [14, 120, 990], "Si": [27, 230, 2000]}}, "still_changing_in_the_last_cycle": "150 °C", "where_the_layer_swings_from_cycle_to_cycle_so_that_the_last_ones'_mean_is_given": "175 and 225 °C", "C left in broken ligands by its first dose": [5.6, 11, 11, 8.3, 3.6, 2.5, 2.7], "at_150_°C_where_the_cycles_give_no_growth": {"left_on_each_nm2": {"SiCl*": 10, "CH2C(CH2)NC*": 2.4, "Ni*": 1.4, "CH2C(CH2)NCCHN*": 0.4}, "most_limiting_step": "None was confirmed. Making SiCl* → Cl* + Si* ten times faster both ways raises the growth a few cycles later from 0.0018 to 0.17, the most of 3 tried that pile up no residue, but that gain fades. Over the last 20 of 200 more cycles the mean growth is 0.0014 with that haste, and 0.00084 without. No other step was followed so long."}}, "RPBE": {"outcomes": {"50 to 650 °C": "no growth of Ni2Si"}, "°C": [100, 150, 200, 250, 300, 350, 400], "Ni in a cycle": [0, 0, 0, 0, 0, 0, 0], "Si in a cycle": [0, 0, 0, 0, 0, 0, 0], "Ni from the precursor alone, with no sink for its carbon": [0, 0, 0, 0, 0, 0, 0], "Ni from the precursor alone, if its residues can form solids, and its carbon graphite, with no barrier": [0, 0, 0, 0, 0, 0, 0], "C left in broken ligands by its first dose": [0, 0, 0, 0, 0, 0, 0], "at_400_°C_where_the_cycles_give_no_growth": {"left_on_each_nm2": {"Si*": 17}}}, "rev-vdW-DF2, if every adsorbate crowds every other": {"50 to 325 °C": "no growth of Ni2Si", "350 °C": "no growth of Ni2Si; the precursor by itself deposits more if its residues can form Ni3C (which is unstable to its elements at 300 °C, and so stands for an impure film)", "375 to 500 °C": "no growth of Ni2Si", "525 to 600 °C": "no growth of Ni2Si; the precursor by itself deposits more if its residues can form Ni3C (which is unstable to its elements at 300 °C, and so stands for an impure film)", "625 to 650 °C": "no growth of Ni2Si"}, "rev-vdW-DF2, if a metal atom can join or leave the film with one halogen, as at a kink": {"50 to 175 °C": "no growth of Ni2Si, with solid C favoured", "200 °C": "self-limited growth, with solid C favoured", "225 to 250 °C": "self-limited growth, off the film's composition, with solid SiC favoured; the precursor by itself deposits more if its residues can form Ni3C (which is unstable to its elements at 300 °C, and so stands for an impure film)", "275 to 650 °C": "no growth of Ni2Si, with solid SiC favoured"}}, "one_simulated_cycle": {"about": "Cycle 100 of rev-vdW-DF2's simulation at 225 °C, on each nm². Only the largest amounts are given.", "doses": [{"dose": "Ni(iPr-dad)2", "gases_given_off_less_taken_up": {"H2(g)": 1.4, "SiCl2(g)": 1.1, "HCN(g)": 0.88, "Ni(iPr-dad)2(g)": -0.58, "CH3CHCH2(g)": 0.54, "iPr-dad(g)": 0.4, "CH2CCH2(g)": 0.23}, "left_after_its_purge": {"Si*": 14, "C2*": 1.9, "CH2C(CH2)NC*": 0.74, "SiCl*": 0.54, "CHC*": 0.46, "CN*": 0.29}, "change_in_solids": {"NiSi2(s)": 0.56, "NiSi(s)": 0.024}}, {"dose": "SiH3Cl", "gases_given_off_less_taken_up": {"H2(g)": 3.5, "SiH3Cl(g)": -2.5, "HCN(g)": 0.65, "CH2CCH2(g)": 0.53, "CH3CHCH2(g)": 0.18, "HCl(g)": 0.076, "C2H4(g)": 0.037}, "left_after_its_purge": {"Si*": 14, "SiCl*": 2.9, "C2*": 2.1, "CN*": 0.43, "CH2C(CH2)NC*": 0.39, "CHC*": 0.33}, "change_in_solids": {"NiSi2(s)": 0.024, "NiSi(s)": -0.024}}]}, "simulated_window_up_to_400_°C": {"rev-vdW-DF2": "none", "r²SCAN+rVV10": "none", "optB88-vdW": "none", "RPBE": "none", "agreement": "No functional has one.", "rev-vdW-DF2, if every adsorbate crowds every other": "none", "rev-vdW-DF2, if the steps whose tops weren't found have no barrier": "none", "rev-vdW-DF2, if a metal atom can join or leave the film with one halogen, as at a kink": "none", "self-limited growth, without the window's other conditions": {"rev-vdW-DF2": "200 to 250 °C", "r²SCAN+rVV10": "250 °C", "optB88-vdW": "175 and 225 °C", "RPBE": "none"}}}